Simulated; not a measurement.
{"formula": "YAlTe3", "space_group": "Ama2", "property": "relaxed structure and formation energy", "method": {"name": "r²SCAN+rVV10", "program": "dft", "known_error": "On layered crystals in our tests, it missed measured formation enthalpies by 0.08 eV per atom and volumes by 1.9% on average. Its competing phases and elements may have used any of our builds. Put on one zero, their energies agreed within 0.13 meV per atom in nine of ten, but about one magnetic run in fifty ended in another state."}, "notes": ["A learned potential took the relaxation's first steps, and DFT finished it. No distortion of lower symmetry was looked for, except any that an order of spins or orbitals brings, so the crystal may be unstable against one.", "The values with spin–orbit coupling rest on a further run, with no atom moved. All the others leave it out.", "The hull is built from a list of measured and predicted phases of these elements, in the same method. Most of those were relaxed by a learned potential and then loosely by DFT, which in a few left the potential's cell as it was.", "In our tests the cohesive energies of 22 transition metals missed by 0.4 eV per atom on average, and a compound carries its elements' errors in proportion.", "A label such as Te1 counts that element's sites, in the structure's order.", "The formation energy is relative to hcp Y (ferromagnetic in r²SCAN+rVV10, unlike the real metal; the moments lower that metal by about 40 meV per Y atom), fcc Al and trigonal Te.", "Our list of phases has no other structure of this formula, so none was compared.", "The gap in r²SCAN+rVV10 is typically 20 to 30% too narrow, by our tests.", "With spin–orbit coupling a gap in r²SCAN+rVV10 is usually too narrow, so it needn't be nearer the real one than the gap without."], "caution": "Some of these results are doubtful; see the notes after them.", "values": {"formation_energy_eV_per_atom": -1.067, "energy_above_hull_meV_per_atom": 38, "cohesive_energy_eV_per_atom": 4.19, "band_gap_eV": 1.3, "gap_is_direct": false, "least_direct_gap_eV": 1.32, "density_g_per_cm3": 4.58, "volume_Å3_per_atom": 36.13, "magnetic_order": "none", "formation_energy_with_spin_orbit_eV_per_atom": -1.058, "band_gap_with_spin_orbit_eV": 1.12, "least_direct_gap_with_spin_orbit_eV": 1.15, "dimensions_of_bonding": 2, "is_polar": true, "nearest_neighbours_Å": {"Al–Te": 2.58, "Y–Te": 3.01}, "neighbours": {"Y": "6 Te at 3.01 to 3.11 Å [YTe₆ octahedron, angles 86 to 97°]", "Al": "4 Te (1 at 2.58, 1 at 2.65 and 2 at 2.67 Å) [AlTe₄ tetrahedron, angles 105 to 124°]", "Te1": "2 Al at 2.67 Å (106° apart) and 1 Y at 3.08 Å", "Te2": "1 Al at 2.65 Å and 3 Y (1 at 3.10 and 2 at 3.11 Å)", "Te3": "1 Al at 2.58 Å and 2 Y at 3.01 Å"}, "shortest_distances_of_other_pairs_Å": {"Y–Al": 3.84}, "lowest_mixture_of_other_formulas": [{"formula": "Al2Te3", "space_group": "P2_1/c", "share_of_atoms": 0.5, "formation_energy_eV_per_atom": -0.526, "structure_is_from": "the Materials Project"}, {"formula": "Y2Te3", "space_group": "Fddd", "share_of_atoms": 0.5, "formation_energy_eV_per_atom": -1.685, "structure_is_from": "the Materials Project"}], "energy_above_that_mixture_meV_per_atom": 38}, "structure": {"cell": {"a": 4.271, "b": 23.837, "c": 7.096}, "sites": [["Y", "4b", 0.25, 0.1685, 0], ["Al", "4b", 0.25, 0.3772, 0.0767], ["Te", "4b", 0.25, 0.0705, 0.7181], ["Te", "4b", 0.25, 0.2771, 0.24], ["Te", "4b", 0.25, 0.393, 0.7169]], "relaxed_in": "r²SCAN+rVV10", "before_relaxation": {"source": "a calculated one from the Alexandria database", "space_group": "Ama2", "cell": {"a": 4.292, "b": 25.354, "c": 7.169}, "sites": [["Y", "4b", 0.25, 0.1727, 0], ["Al", "4b", 0.25, 0.3716, 0.0809], ["Te", "4b", 0.25, 0.0784, 0.7228], ["Te", "4b", 0.25, 0.2763, 0.2402], ["Te", "4b", 0.25, 0.3841, 0.7197]]}}, "notes_on_the_results": {"notes": ["In a separate calculation of its elastic constants at 0 K, a strain lowered the structure's energy, so it came out mechanically unstable. These values are for it undistorted.", "Through its 6 Te, Y shares edges with 2 Y and 2 Al, and corners with 4 Y (Y–Te–Y 132°) and 3 Al. Through its 4 Te, Al shares edges with 2 Y, and corners with 3 Y and 2 Al (Al–Te–Al 106°).", "The strongest bonds, judged by their lengths, form layers, and the shortest contact between those is Te–Te at 3.98 Å.", "No moments survive from a start with parallel spins.", "The band gap is indirect, from Γ to the zone-boundary point k = (0, 1, 0). At their nearest, the two edges' k-points lie 0.26 Å⁻¹ apart. The least direct gap lies at Γ. Here k is in the reciprocal axes of the conventional cell."]}, "run_times": {"relaxation_and_ground_state": ["The learned potential PET-MAD, first guess at the structure, which DFT may not use (10 atoms): 18 s on 4 vCPUs (AMD EPYC).", "r²SCAN+rVV10 single point, 2 runs (10 atoms): 11 s (18 k-points) and 26 s (32 k-points, spin-polarised) on 4 vCPUs (AMD EPYC).", "r²SCAN+rVV10 relaxation (10 atoms, 32 k-points, 9 steps): 52 s on 4 vCPUs (AMD EPYC).", "r²SCAN+rVV10 relaxation (10 atoms, 112 k-points, 2 steps): 10 s on 16 vCPUs (AMD EPYC).", "r²SCAN+rVV10 single point with band energies (10 atoms, 32 k-points, bands at 39 k-points): 9 s on 16 vCPUs (AMD EPYC).", "r²SCAN+rVV10 single point with band energies (10 atoms, 32 k-points, bands at 8 k-points): 17 s on 4 vCPUs (AMD EPYC).", "r²SCAN+rVV10+SOC single point with band energies, 2 runs (10 atoms, 18 k-points): 19 s (bands at 8 k-points) and 21 s (with a search for the band edges over many further k-points) on 16 vCPUs (AMD EPYC).", "Together these used 24 vCPU-minutes."]}}